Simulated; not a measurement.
{"formula": "Bi2MnSe4", "space_group": "C2/m", "property": "effective masses", "method": {"name": "r²SCAN+rVV10 without spin–orbit coupling or phonons, as the bare bands' conductivity masses, averaged over each edge's carriers at 300 K", "program": "The DFT code and BoltzTraP2 26.3.1", "known_error": "We have no test on magnets, whose masses depend strongly on the functional."}, "notes": ["A carrier's mass is the harmonic mean over directions.", "The distance to the next band is the least at one k-point, among the states within 0.1 eV of the edge.", "The masses are averaged over magnetic domains.", "The moments are held in their order, which a real crystal may have lost at 300 K. Another order, even of nearly the same energy, can halve or double a heavy mass.", "The remaining notes are on the crystal's structure and ground state.", "Without spin–orbit coupling, the gap in r²SCAN+rVV10 of a compound of Pb, Bi or Po can be far wider than the real one, as it is in PbTe and Bi₂Te₃.", "With spin–orbit coupling a gap in r²SCAN+rVV10 is usually too narrow, so it needn't be nearer the real one than the gap without.", "r²SCAN+rVV10 can choose the wrong magnetic order, or give one to a crystal that really has none."], "caution": "Some of these results are doubtful; see the notes after them.", "structure": {"cell": {"a": 13.221, "b": 4.057, "c": 15.274, "beta": 115.54}, "sites": [["Bi", "4i", 0.2201, 0, 0.3714], ["Bi", "4i", 0.3518, 0, 0.1398], ["Mn", "2a", 0, 0, 0], ["Mn", "2c", 0, 0, 0.5], ["Se", "4i", 0.0144, 0, 0.1747], ["Se", "4i", 0.1663, 0, 0.6797], ["Se", "4i", 0.3425, 0, 0.9561], ["Se", "4i", 0.4015, 0, 0.557]], "relaxed_in": "r²SCAN+rVV10", "starting_structure": "a calculated one from the Materials Project"}, "values": {"electron_mass_mₑ": 0.32, "electron_masses_by_direction_mₑ": {"along b": 0.17, "at 4° from c": 0.38, "at 4° from the normal to the bc plane": 0.93}, "electron_density_of_states_mass_mₑ": 0.57, "effective_density_of_conduction_states_at_300_K_per_cm3": 1.1e+19, "distance_to_the_next_conduction_band_of_its_spin_eV": 0.09, "hole_mass_mₑ": 0.65, "hole_masses_by_direction_mₑ": {"at 13° from c": 0.49, "at 13° from the normal to the bc plane": 0.68, "along b": 0.9}, "hole_density_of_states_mass_mₑ": 0.76, "effective_density_of_valence_states_at_300_K_per_cm3": 1.7e+19, "distance_to_the_next_valence_band_of_its_spin_eV": 0.11}, "ground_state": {"method": "r²SCAN+rVV10", "program": "dft", "energy_above_hull_meV_per_atom": 1, "magnetic_order": "antiferromagnetic"}, "notes_on_the_results": {"notes": ["Spin–orbit coupling, which is left out, takes much of r²SCAN+rVV10's gap, so the real masses may be far from these, and even several times lighter.", "The magnetic cell is twice as large as the crystal's primitive cell. That folds the bands, so the next band can be the same one, brought from another wavevector.", "The remaining notes are on the crystal's structure and ground state.", "The ground state's band edges weren't searched for again with spin–orbit coupling, so its gap with that may be too wide."]}, "run_times": {"this_property": ["r²SCAN+rVV10 single point with band energies, 7 runs (28 atoms, 72 k-points, spin-polarised): from 25 s (bands at 1 k-point) to 5.1 min (bands at 278 k-points) on 16 vCPUs (AMD EPYC), summing to 21 min.", "BoltzTraP2, band interpolation and Boltzmann transport (28 atoms, 14 bands, 610 irreducible k-points): 31 s on 4 vCPUs (Intel Xeon).", "Together these used 5.6 vCPU-hours."]}}